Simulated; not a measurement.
{"formula": "MnInAlSe4", "space_group": "I-4", "property": "Bader charges", "method": {"name": "r²SCAN+rVV10, with Bader's analysis of the density", "program": "our DFT code", "known_error": "In our tests on over 100 crystals, our DFT code's and VASP's mean charges of an element differed by 0.01 e in the median, and by about 0.3 e at most, in perchlorates, where our DFT code's match a calculation with all the electrons."}, "notes": ["A Bader charge is not an oxidation state: in a salt it's usually smaller, and in an alloy it also counts how the atoms share the space.", "Our own script averages the atoms' charges, and gives any maximum of the density on a bond between two like atoms of a non-metal or metalloid to those atoms.", "The remaining notes are on the crystal's structure and ground state.", "Without a U, the gap in r²SCAN+rVV10 of a compound with moments on an open d shell can be several times too narrow.", "r²SCAN+rVV10 can choose the wrong magnetic order, or give one to a crystal that really has none."], "values": {"mean_charges_e": {"Mn": 1.13, "In": 1.15, "Al": 2.22, "Se": -1.12}, "mean_basin_volumes_Å3": {"Mn": 15.4, "In": 20.6, "Al": 6.3, "Se": 35.7}}, "structure": {"cell": {"a": 5.818, "c": 10.932}, "sites": [["Mn", "2a", 0, 0, 0], ["In", "2b", 0, 0, 0.5], ["Al", "2c", 0, 0.5, 0.25], ["Se", "8g", 0.2473, 0.2433, 0.1401]], "relaxed_in": "r²SCAN+rVV10", "starting_structure": "a calculated one, made by putting other elements into a structure from the Materials Project or the Crystallography Open Database and relaxing it with the learned potential PET-OMat"}, "ground_state": {"method": "r²SCAN+rVV10", "program": "our DFT code", "energy_above_hull_meV_per_atom": 0, "magnetic_order": "antiferromagnetic"}, "run_times": {"this_property": ["Our DFT code, r²SCAN+rVV10 single point with Bader charges (14 atoms, 128 k-points, spin-polarised): 98 s on 16 vCPUs (AMD EPYC)."]}}